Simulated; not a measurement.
{"formula": "Hf(SO4)2·4H2O", "space_group": "Fddd", "property": "Bader charges", "method": {"name": "r²SCAN+rVV10, with Bader's analysis of the density", "program": "our DFT code", "known_error": "In our tests on over 100 crystals, our DFT code's and VASP's mean charges of an element differed by 0.01 e in the median, and by about 0.3 e at most, in perchlorates, where our DFT code's match a calculation with all the electrons."}, "notes": ["Sites are numbered by element in the order of the structure's list, and are given only where an element's atoms differ by 0.05 e or more.", "A Bader charge is not an oxidation state: in a salt it's usually smaller, and in an alloy it also counts how the atoms share the space.", "Our own script averages the atoms' charges, and gives any maximum of the density on a bond between two like atoms of a non-metal or metalloid to those atoms.", "The values leave out spin–orbit coupling.", "The remaining notes are on the crystal's structure and ground state.", "The gap in r²SCAN+rVV10 is typically 20 to 30% too narrow, by our tests."], "values": {"mean_charges_e": {"Hf": 2.9, "H": 0.66, "S": 4.12, "O": -1.37}, "charges_of_unlike_sites_e": {"O1": -1.28, "O2": -1.42, "O3": -1.41}, "mean_basin_volumes_Å3": {"Hf": 9.5, "H": 1.5, "S": 3.4, "O": 14.5}}, "structure": {"origin_choice": 2, "cell": {"a": 5.398, "b": 11.646, "c": 25.744}, "sites": [["Hf", "8a", 0.125, 0.125, 0.125], ["H", "32h", 0.0644, 0.2465, 0.9418], ["H", "32h", 0.1168, 0.3562, 0.2751], ["S", "16g", 0.125, 0.125, 0.4315], ["O", "32h", 0.0949, 0.3195, 0.3094], ["O", "32h", 0.0956, 0.0235, 0.8528], ["O", "32h", 0.0967, 0.3564, 0.7135]], "relaxed_in": "r²SCAN+rVV10", "starting_structure": "a measured one from the Crystallography Open Database"}, "ground_state": {"method": "r²SCAN+rVV10", "program": "our DFT code", "energy_above_hull_meV_per_atom": 0, "magnetic_order": "none"}, "run_times": {"this_property": ["Our DFT code, r²SCAN+rVV10 single point with Bader charges (46 atoms, 120 k-points): 25 s on 16 vCPUs (AMD EPYC)."]}}